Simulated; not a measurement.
{"formula": "Sr2CrPt4Ge3", "space_group": "P-4m2", "property": "relaxed structure and formation energy", "method": {"name": "r²SCAN", "program": "our DFT code", "known_error": "On magnetic metals in our tests, it missed measured formation enthalpies by 0.08 eV per atom and volumes by 2% on average. Its competing phases and elements may have used any of our builds. Put on one zero, their energies agreed within 0.13 meV per atom in nine of ten, but about one magnetic run in fifty ended in another state."}, "notes": ["A learned potential took the relaxation's first steps, and DFT finished it. No distortion of lower symmetry was looked for, except any that an order of spins or orbitals brings, so the crystal may be unstable against one.", "The values with spin–orbit coupling rest on a further run, with no atom moved and the spins started along c. All the others leave it out. In our tests on six compounds, our DFT code and VASP differed by 0.01 eV per atom on average in the coupling's effect on the formation energy.", "The hull is built from a list of measured and predicted phases of these elements, in the same method. Most of those were relaxed by a learned potential and then loosely by DFT, which in a few left the potential's cell as it was.", "In our tests the cohesive energies of 22 transition metals missed by 0.4 eV per atom on average, and a compound carries its elements' errors in proportion.", "The states at the Fermi level are averaged over about 0.1 eV.", "A label such as Pt1 counts that element's sites, in the structure's order.", "Our list of phases has no other structure of this formula, so none was compared.", "r²SCAN puts the magnetic metals Cr, Fe and Co too low in energy beside many of their compounds, so one that has been made can seem unstable, most of all where that element is among its competing phases. In our tests, the formation energies of CoSb, Co₂P, Zr₂Co, HfCo₂, FeGe, FeSi and Cr₃Si lay about 0.1 to 0.2 eV per atom above measured ones, but those of Pt's alloys with Cr or Fe (CrPt₃, FePt, FePt₃ and Fe₃Pt) lay about as far below.", "r²SCAN can give a metal moments that are too large, or that the real one lacks, and can choose the wrong order."], "structure": {"cell": {"a": 4.305, "c": 10.563}, "sites": [["Sr", "2g", 0, 0.5, 0.2507], ["Cr", "1a", 0, 0, 0], ["Pt", "1c", 0.5, 0.5, 0.5], ["Pt", "1d", 0, 0, 0.5], ["Pt", "2g", 0, 0.5, 0.8662], ["Ge", "1b", 0.5, 0.5, 0], ["Ge", "2g", 0, 0.5, 0.6297]], "relaxed_in": "r²SCAN", "before_relaxation": {"source": "a calculated one from the Alexandria database", "space_group": "P-4m2", "cell": {"a": 4.372, "c": 10.506}, "sites": [["Sr", "2g", 0, 0.5, 0.2515], ["Cr", "1a", 0, 0, 0], ["Pt", "1c", 0.5, 0.5, 0.5], ["Pt", "1d", 0, 0, 0.5], ["Pt", "2g", 0, 0.5, 0.866], ["Ge", "1b", 0.5, 0.5, 0], ["Ge", "2g", 0, 0.5, 0.6274]]}}, "values": {"formation_energy_eV_per_atom": -0.768, "energy_above_hull_meV_per_atom": 55, "cohesive_energy_eV_per_atom": 4.91, "band_gap_eV": 0.0, "states_at_fermi_level_per_eV_per_atom": 0.43, "unenhanced_sommerfeld_coefficient_mJ_per_K2_per_mol_of_atoms": 1.02, "density_g_per_cm3": 10.4, "volume_Å3_per_atom": 19.57, "magnetic_order": "antiferromagnetic", "kind_of_order_is_decided_in_this_method": true, "net_moment_μB_per_formula_unit": 0.0, "formation_energy_with_spin_orbit_eV_per_atom": -0.747, "band_gap_with_spin_orbit_eV": 0.0, "states_at_fermi_level_with_spin_orbit_per_eV_per_atom": 0.48, "dimensions_of_bonding": 3, "is_polar": false, "nearest_neighbours_Å": {"Pt–Ge": 2.5, "Cr–Pt": 2.57, "Sr–Pt": 3.29}, "neighbours": {"Sr": "8 Pt (4 at 3.29 and 4 at 3.40 Å), 6 Ge (4 at 3.30 and 2 at 3.41 Å) and 2 Cr at 3.41 Å [1 more Ge at 4.00 Å]", "Cr": "4 Pt at 2.57 Å, 4 Ge at 3.04 Å and 4 Sr at 3.41 Å [distorted cuboctahedron]", "Pt1 and Pt2": "4 Ge at 2.55 Å, 4 Pt at 3.04 Å and 4 Sr at 3.40 Å", "Pt3": "3 Ge (1 at 2.50 and 2 at 2.57 Å), 2 Cr at 2.57 Å and 4 Sr at 3.29 Å", "Ge1": "4 Pt at 2.57 Å, 4 Cr at 3.04 Å and 4 Sr at 3.41 Å [distorted cuboctahedron]", "Ge2": "5 Pt (1 at 2.50 and 4 at 2.55 Å) and 4 Sr at 3.30 Å"}, "lowest_mixture_of_other_formulas": [{"formula": "SrPt2Ge2", "space_group": "P2_1/c", "share_of_atoms": 0.5, "formation_energy_eV_per_atom": -0.858, "structure_is_by_analogy": true}, {"formula": "SrPtGe", "space_group": "P2_13", "share_of_atoms": 0.3, "formation_energy_eV_per_atom": -0.996, "structure_is_from": "the Materials Project"}, {"formula": "CrPt", "space_group": "P4/mmm", "share_of_atoms": 0.2, "formation_energy_eV_per_atom": -0.477, "structure_is_from": "the Materials Project"}], "energy_above_that_mixture_meV_per_atom": 55}, "notes_on_the_results": {"notes": ["The formation energy is relative to fcc Sr (ferromagnetic in r²SCAN, unlike the real metal; the moments lower that metal by about 8 meV per Sr atom), antiferromagnetic bcc Cr, fcc Pt and diamond Ge."]}, "run_times": {"relaxation_and_ground_state": ["The learned potential PET-OMat, first guess at the structure, which DFT may not use (10 atoms): 11 s on 4 vCPUs (AMD EPYC).", "Our DFT code, r²SCAN single point, 3 runs (10 atoms, spin-polarised): from 23 s (64 k-points) to 80 s (432 k-points) on 4 vCPUs (Intel Xeon), summing to 2.4 min.", "Our DFT code, r²SCAN single point, 6 runs (20 atoms, spin-polarised): from 13 s to 26 s (both of those: 128 k-points, light settings) on 16 vCPUs, summing to 1.9 min.", "Our DFT code, r²SCAN relaxation, 2 runs (spin-polarised): 35 s (20 atoms, 100 k-points, 5 steps) and 43 s (10 atoms, 196 k-points, 6 steps) on 16 vCPUs.", "Our DFT code, r²SCAN single point with band energies (20 atoms, 243 k-points, bands at 60 k-points, spin-polarised): 44 s on 16 vCPUs (AMD EPYC).", "Our DFT code, r²SCAN single point with density of states (20 atoms, 75 k-points, 600-point k-mesh for the density of states, spin-polarised): 30 s on 16 vCPUs (AMD EPYC).", "Our DFT code, r²SCAN+SOC single point with density of states (20 atoms, 75 k-points, 600-point k-mesh for the density of states): 56 s on 16 vCPUs (AMD EPYC).", "Together these used 96 vCPU-minutes."]}}